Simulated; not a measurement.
{"formula": "FeAs2O6", "space_group": "C2/m", "property": "quasiparticle band gap", "method": {"name": "G₀W₀ from r²SCAN, without phonons or spin–orbit coupling, but for the values that name the coupling", "program": "VASP 6.6.1", "known_error": "In our tests on 16 magnetic insulators of 3d metals, G₀W₀ from r²SCAN missed the measured gap, mostly an optical one, by 0.35 eV on average and by 1.1 at worst, and was usually too narrow."}, "notes": ["The d orbitals of Fe are filled as in the ground state, but neither r²SCAN nor G₀W₀ has a U.", "Whether the gap is direct is judged in the zone of the magnetic cell, which is twice as large as the crystal's primitive cell and folds its bands.", "VASP gives the quasiparticle levels, in the ground state's magnetic order, and our own scripts extrapolate them in k-points and basis and interpolate them between k-points.", "The remaining notes are on the crystal's structure and ground state.", "r²SCAN+U can choose the wrong magnetic order, or give one to a crystal that really has none.", "With a U, an order of the d orbitals can distort a crystal far more than it really does."], "caution": "Some of these results are doubtful; see the notes after them.", "values": {"band_gap_eV": 2.13, "gap_type": "direct, or nearly so", "least_direct_gap_eV": 2.13, "numerical_error_eV": 0.1, "band_gap_with_spin_orbit_eV": 2.13, "band_gap_in_r²SCAN_eV": 0.62, "quasiparticle_weight_at_valence_top": 0.67, "quasiparticle_weight_at_conduction_bottom": 0.81}, "structure": {"cell": {"a": 4.809, "b": 8.278, "c": 4.603, "beta": 90.14}, "sites": [["Fe", "2a", 0, 0, 0], ["As", "4h", 0, 0.3331, 0.5], ["O", "4i", 0.3658, 0, 0.2795], ["O", "8j", 0.1831, 0.1822, 0.7195]], "relaxed_in": "r²SCAN+U (U = 2.5 eV on Fe)", "starting_structure": "a calculated one, made by putting other elements into a structure from the Materials Project or the Crystallography Open Database and relaxing it with the learned potential PET-OMat"}, "ground_state": {"method": "r²SCAN+U", "program": "our DFT code", "energy_above_hull_meV_per_atom": 0, "band_gap_eV": 1.87, "magnetic_order": "antiferromagnetic"}, "notes_on_the_results": {"notes": ["Other k-points, in another valley or along a flat band, lie so near an edge in energy that whether the gap is direct is too close to tell.", "By their charge within the atoms' spheres, the states at the top are 86% Fe d, and those at the bottom 31% As s, 22% O s and 15% O p. At the k-points that were calculated, the lowest empty level with 35% or more of its charge in d orbitals lies 1.03 eV above the bottom. It has 73% in them, with most on Fe. In r²SCAN that margin is 0.25 eV. In these runs r²SCAN's own gap is 0.62 eV. The electrons' permittivity ε∞, in the RPA on r²SCAN's orbitals, is 4.0 on the finest mesh. The quasiparticles' weights Z are 0.67 at the top and 0.81 at the bottom.", "Convergence: meshes of 8 and 12 k-points, with the screening and the empty bands cut off at 100 eV, put the two edge states 2.01 eV apart. Extrapolating the mesh changes that by +0.03 eV, and extrapolating the basis by +0.09 eV. These steps are numerical, and only their sum is G₀W₀'s gap. The basis's effect was found on a coarse mesh, with cutoffs of up to 320 eV, and carried to these states by a fit on their orbitals. The gap's numerical error is about ±0.10 eV, mostly from the basis.", "With spin–orbit coupling and the spins along c, the gap is 2.13 eV and the lowest empty d level lies 1.03 eV above the bottom. The shifts are those of like states in self-consistent r²SCAN+U, at the edges' k-points and others near them in energy. That run has a U of 4 eV, starts from the collinear filling of the d orbitals, and tries no other.", "The remaining notes are on the crystal's structure and ground state.", "The crystal's structure is within 0.1 Å of space group P-31m.", "The crystal's relaxation began in space group P-31m with 9 atoms in the primitive cell, and didn't keep that symmetry.", "Learned potentials relaxed some other structures of this formula and put them higher, and DFT didn't calculate them, so one may still be lower."]}, "run_times": {"this_property": ["Our DFT code, r²SCAN+U single point with band energies (18 atoms, 192 k-points, bands at 3 k-points, spin-polarised): 14 s on 16 vCPUs (Intel Xeon)."]}}